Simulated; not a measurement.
{"property": "binding energies and charge levels of a defect pair", "host": "β-Ga₂O₃", "formula": "Ga2O3", "space_group": "C2/m", "defect": "C on a site of O next to Sn on a site of Ga", "symbol": "C_O–Sn_Ga", "method": "The defects' values and the gaps are calculated by DFT, and not measured. The main ones are the hybrid HSE06's, with PBE0's and r²SCAN's beside them where those were obtained. The program is the DFT code, a plane-wave PAW code, at 420 eV, with one mean-value k-point in each supercell. In every functional the cell is held at r²SCAN's lattice, and the host's sites and the distances between them are r²SCAN's. At each charge r²SCAN relaxed many starts in the small cell (sites, bonds made or broken, spins and random moves), and the best of those in the main cell. HSE06 then relaxed the best few at the charges that might be stable, with further starts where a carrier might settle on one atom. PBE0, whose gap is wider, relaxed HSE06's lowest states again. Charged cells have Kumagai and Oba's correction (Phys. Rev. B 89, 195205), by our own code, with the static permittivity. Band edges are the perfect crystal's in the same functional, a hybrid's from a coarse mesh plus r²SCAN's change to a fine one, and they aren't shifted to the measured gap. As a check of the size, r²SCAN's lowest structures were relaxed again in the large cell. There is no spin–orbit coupling, dispersion term or vibrational energy. Each run's spin is collinear and fixed. Open shells with no net spin were tried only on dangling bonds in a covalent crystal, or where some moments had turned over by themselves. Holes on separate anions were mostly tried only with parallel spins, so their net spin is undecided.", "known_error": "Against 60 measured levels of pairs, most of them in Si and none a deep one in an oxide, this method's HSE06 missed by 0.09 eV on average and by at most 0.42, so close levels or spins may be in the wrong order, and 14 of the 60 came out metastable or at or beyond a band's edge. Against 18 measured binding energies HSE06 missed by 0.21 eV on average and by at most 0.74, nearly always binding too strongly. Other functionals' values weren't checked against measurements. Levels in wide-gap oxides and nitrides are probably less sure, since they move with the share of exact exchange. The large cell moved about 95% of r²SCAN's levels and bindings by 0.09 eV or less, though it tends to move a layered host's further. Searching 61 defects again, with three times the random moves, found a lower state in HSE06 for 5 of them, by 0.2 to 0.5 eV, and at 7 of 183 stable charges.", "definitions": "The two parts are nearest neighbours of their kinds of site, and an interstitial lies beside its partner or on an atom beside it. A binding energy is the separate parts' energy less the pair's, so it's positive where they attract. At a fixed charge the parts share it in the cheapest way that their counted states allow, which may leave a hole (h⁺) or an electron (e⁻) to the crystal. At a given Fermi level each has its own stable charge, and electrons come and go at that level. A neutral defect is the lowest of its neutral state and its charged ones with their carriers given to the crystal, at the band's edge or self-trapped. Each charge has the lowest sites, shape and spin that were found for it, so a level may join states on unlike sites. Levels are thermodynamic. Stable charges, structures and unlabelled values are HSE06's. A level at or just beyond an edge is of a localised state, and may lie inside the real gap, above all where HSE06's is too narrow. Another functional's values are for the same charges, from its own valence band, and may lie outside its own gap. They're left out where no such state was obtained in it, or its lowest isn't counted. A state isn't counted if a carrier has over 30% of its weight spread on the far half of the atoms, so shallow, hydrogen-like levels are missing, and such a donor or acceptor shows as charged across the gap. Nor is one in which the host breaks down at an extreme charge, by joining its anions with more holes than the parts bring or by further atoms leaving their sites, though most that have a milder charge's shape do count, as do most pairs with v_O at +2. Such states weren't searched in full. A state's energy is its cell's less the perfect cell's, with its electrons exchanged at the valence band's top and no reservoir for its atoms. Its nearest atoms are in Å from its middle. An atom's moment is the spin in its share of the cell, which can be a neighbour's dangling bond's. A small v is a vacancy.", "notes_with_values_in_HSE06_unless_they_name_another_method": ["Some of these results are doubtful; see the notes after them."], "band_gap_eV": {"HSE06": 4.18, "PBE0": 4.9, "r2SCAN": 3.03}, "binding_energies": {"at_fixed_charge": [{"reaction": "C_O(+4) + Sn_Ga(+1) → C_O–Sn_Ga(+5)", "binding_eV": {"HSE06": -0.99, "PBE0": -0.99, "r2SCAN": -0.97, "r2SCAN_in_the_large_cell": -0.98}}, {"reaction": "C_O(0) + Sn_Ga(+1) → C_O–Sn_Ga(+1)", "binding_eV": {"HSE06": 0.25, "PBE0": 0.25, "r2SCAN": 0.22, "r2SCAN_in_the_large_cell": 0.22}}, {"reaction": "C_O(-2) + Sn_Ga(+1) → C_O–Sn_Ga(-1)", "binding_eV": {"HSE06": 1.56, "PBE0": 1.55, "r2SCAN": 1.52, "r2SCAN_in_the_large_cell": 1.52}}], "by_fermi_level_in_HSE06": [{"fermi_level": "the host's own trapped hole's", "reaction": "C_O(+5) + Sn_Ga(+1) + e⁻ → C_O–Sn_Ga(+5)", "doubt": "Undecided, since in HSE06 it would move by -1.5 eV with the rearranged states that aren't counted.", "binding_eV": {"HSE06": -1.27}}, {"fermi_level": "mid-gap", "reaction": "C_O(+4) + Sn_Ga(+1) + 4 e⁻ → C_O–Sn_Ga(+1)", "binding_eV": {"HSE06": -0.57}}, {"fermi_level": "the conduction band's bottom", "reaction": "C_O(-2) + Sn_Ga(+1) → C_O–Sn_Ga(-1)", "binding_eV": {"HSE06": 1.56}}], "between_neutral_defects_in_HSE06": {"binding_eV": {"HSE06": 1.2}, "with_their_carriers_in_the_crystal": ["Sn_Ga(+1)"]}, "further_apart_in_r2SCAN": {"charge": -1, "about": "Some pairings beyond nearest neighbours, on the nearest pair's kinds of site, each relaxed once at its spin, with no search. A negative energy means that it's bound more strongly.", "pairings": [{"sites_apart_Å": 3.64, "energy_above_the_nearest_pair_eV": {"r2SCAN": 0.7}}]}}, "stable_charges_in_HSE06": [5, 1, -1], "charge_transition_levels": [{"transition": "(+5/+1)", "above_valence_band_eV": {"HSE06": 1.99, "PBE0": 2.37, "r2SCAN": 1.04, "r2SCAN_in_the_large_cell": 1.04}, "below_conduction_band_in_HSE06_eV": 2.2}, {"transition": "(+1/-1)", "above_valence_band_eV": {"HSE06": 3.17, "PBE0": 3.56, "r2SCAN": 2.27, "r2SCAN_in_the_large_cell": 2.29}, "below_conduction_band_in_HSE06_eV": 1.01}], "levels_of_metastable_charges_between": [{"transition": "(+5/+4)", "above_valence_band_eV": {"HSE06": 2.59, "r2SCAN": 1.54}, "below_conduction_band_in_HSE06_eV": 1.59}, {"transition": "(+4/+3)", "above_valence_band_eV": {"HSE06": 1.75, "r2SCAN": 0.8}, "below_conduction_band_in_HSE06_eV": 2.43}, {"transition": "(+3/+2)", "above_valence_band_eV": {"HSE06": 2.18, "r2SCAN": 1.25}, "below_conduction_band_in_HSE06_eV": 2.0}, {"transition": "(+2/+1)", "above_valence_band_eV": {"HSE06": 1.42, "r2SCAN": 0.58}, "below_conduction_band_in_HSE06_eV": 2.76}, {"transition": "(+1/0)", "above_valence_band_eV": {"HSE06": 3.24, "r2SCAN": 2.15}, "below_conduction_band_in_HSE06_eV": 0.94}, {"transition": "(0/-1)", "above_valence_band_eV": {"HSE06": 3.11, "r2SCAN": 2.4}, "below_conduction_band_in_HSE06_eV": 1.08}], "parts_alone": {"C_O": {"stable_charges_in_HSE06": [5, 4, 0, -1, -2], "charge_transition_levels": [{"transition": "(+5/+4)", "above_valence_band_eV": {"HSE06": 0.52, "PBE0": 0.91, "r2SCAN": -0.32, "r2SCAN_in_the_large_cell": -0.35}, "below_conduction_band_in_HSE06_eV": 3.66}, {"transition": "(+4/0)", "above_valence_band_eV": {"HSE06": 2.3, "PBE0": 2.68, "r2SCAN": 1.34, "r2SCAN_in_the_large_cell": 1.34}, "below_conduction_band_in_HSE06_eV": 1.89}, {"transition": "(0/-1)", "above_valence_band_eV": {"HSE06": 3.69, "PBE0": 4.07, "r2SCAN": 2.6, "r2SCAN_in_the_large_cell": 2.63}, "below_conduction_band_in_HSE06_eV": 0.49}, {"transition": "(-1/-2)", "above_valence_band_eV": {"HSE06": 3.96, "PBE0": 4.36, "r2SCAN": 3.24, "r2SCAN_in_the_large_cell": 3.24}, "below_conduction_band_in_HSE06_eV": 0.22}], "levels_of_metastable_charges_between": [{"transition": "(+4/+3)", "above_valence_band_eV": {"HSE06": 2.46, "PBE0": 2.84, "r2SCAN": 1.39, "r2SCAN_in_the_large_cell": 1.42}, "below_conduction_band_in_HSE06_eV": 1.73}, {"transition": "(+3/+2)", "above_valence_band_eV": {"HSE06": 2.19, "PBE0": 2.58, "r2SCAN": 1.23, "r2SCAN_in_the_large_cell": 1.21}, "below_conduction_band_in_HSE06_eV": 1.99}, {"transition": "(+2/+1)", "above_valence_band_eV": {"HSE06": 2.64, "PBE0": 3.03, "r2SCAN": 1.64, "r2SCAN_in_the_large_cell": 1.64}, "below_conduction_band_in_HSE06_eV": 1.54}, {"transition": "(+1/0)", "above_valence_band_eV": {"HSE06": 1.9, "PBE0": 2.29, "r2SCAN": 1.11, "r2SCAN_in_the_large_cell": 1.1}, "below_conduction_band_in_HSE06_eV": 2.28}]}, "Sn_Ga": {"stable_charges_in_HSE06": [1], "charge_transition_levels": []}}, "states": [{"method": "HSE06", "charge": 5, "stable_for_fermi_levels_eV": [0.0, 1.99], "net_spin_μB": 0, "structure": "One C lies between the sites, with 3 O at 1.27 to 1.29 Å. One Sn lies 0.77 Å from a 4-fold site of Ga, with 4 O at 1.98 to 2.54 Å. A 3-fold site of O is empty, 3.60 Å from the C and 1.25 Å from the Sn. Those two atoms are 2.87 Å apart. Of the host's other atoms, these have drawn apart: Ga–O from 1.94 to 2.83 Å and O–Ga from 1.94 to 2.86 Å.", "energy_eV": {"HSE06": -1934.527}, "of_which_Kumagai_Oba_correction_eV": 3.82, "nearest_atoms": ["C 1.74 -0.67 1.02", "Sn -0.57 -0.20 -0.61", "O 0.56 -0.65 1.49", "O 2.36 -1.77 0.78", "O 2.36 0.44 0.77", "O -1.17 -2.08 -0.45", "Ga -0.01 2.44 -0.04", "O 1.26 -0.64 -1.47", "Ga -3.39 0.90 -0.76", "O -0.61 0.80 -2.94", "Ga 3.23 -0.64 -1.12", "Ga 3.26 -2.18 2.54", "Ga 3.28 0.89 2.52"]}, {"method": "HSE06", "charge": 4, "stable_for_fermi_levels_eV": null, "net_spin_μB": 1, "structure": "One C lies between the sites, with 2 O at 1.38 Å and 1 Ga at 2.01 Å. One Sn lies on a 6-fold site of Ga, with 6 O at 1.99 to 2.18 Å. A 3-fold site of O is empty, 1.52 Å from the C and 3.72 Å from the Sn. Those two atoms are 3.03 Å apart. Of the host's other atoms, these have drawn apart: Ga–O from 1.94 to 2.69 Å and O–Ga from 1.94 to 2.93 Å. Its largest moments, in μB, are 0.64 on C and 0.11 on O.", "energy_eV": {"HSE06": -1931.933}, "of_which_Kumagai_Oba_correction_eV": 2.541}, {"method": "HSE06", "charge": 3, "stable_for_fermi_levels_eV": null, "net_spin_μB": 0, "structure": "One C lies 0.99 Å from a 3-fold site of O, with 1 O at 1.26 Å, 1 Ga at 1.99 Å and 1 Sn at 2.19 Å. One Sn lies on a 6-fold site of Ga, with 5 O at 2.01 to 2.11 Å and 1 C at 2.19 Å. Those two atoms are 2.19 Å apart. Of the host's other atoms, these have drawn apart: Ga–O from 1.94 to 3.13 Å.", "energy_eV": {"HSE06": -1930.182}, "of_which_Kumagai_Oba_correction_eV": 1.532}, {"method": "HSE06", "charge": 2, "stable_for_fermi_levels_eV": null, "net_spin_μB": 1, "structure": "One C lies 0.85 Å from a 3-fold site of O, with 1 O at 1.39 Å, 1 Ga at 1.93 Å and 1 Sn at 2.13 Å. One Sn lies on a 6-fold site of Ga, with 5 O at 2.03 to 2.14 Å and 1 C at 2.13 Å. Those two atoms are 2.13 Å apart. Of the host's other atoms, these have drawn apart: Ga–O from 1.94 to 3.08 Å. Its largest moments, in μB, are 0.66 on C and 0.15 on O.", "energy_eV": {"HSE06": -1927.997}, "of_which_Kumagai_Oba_correction_eV": 0.726}, {"method": "HSE06", "charge": 1, "stable_for_fermi_levels_eV": [1.99, 3.17], "net_spin_μB": 0, "structure": "One C lies 0.64 Å from a 3-fold site of O, with 1 O at 1.54 Å, 2 Ga at 1.94 to 1.95 Å and 1 Sn at 2.08 Å. One Sn lies on a 6-fold site of Ga, with 5 O at 2.04 to 2.20 Å and 1 C at 2.08 Å. Those two atoms are 2.08 Å apart.", "energy_eV": {"HSE06": -1926.574}, "of_which_Kumagai_Oba_correction_eV": 0.235, "nearest_atoms": ["C 1.03 0.00 -0.15", "Sn -1.03 0.00 0.15", "O 1.29 0.00 -1.67", "Ga 1.89 -1.54 0.68", "Ga 1.89 1.53 0.69", "O -1.41 -1.61 1.34", "O -1.41 1.61 1.34", "O -2.96 0.01 -0.53", "O -0.96 1.64 -1.32", "O -0.95 -1.63 -1.32"]}, {"method": "HSE06", "charge": 0, "stable_for_fermi_levels_eV": null, "net_spin_μB": 1, "structure": "One C lies on a 3-fold site of O, with 2 Ga at 1.87 Å and 1 Sn at 2.01 Å. One Sn lies on a 6-fold site of Ga, with 1 C at 2.01 Å and 5 O at 2.05 to 2.18 Å. Those two atoms are 2.01 Å apart. Its largest moments, in μB, are 0.81 on C.", "energy_eV": {"HSE06": -1923.333}, "of_which_Kumagai_Oba_correction_eV": 0}, {"method": "HSE06", "charge": -1, "stable_for_fermi_levels_eV": [3.17, 4.18], "net_spin_μB": 0, "structure": "One C lies on a 4-fold site of O, with 3 Ga at 1.88 to 1.97 Å and 1 Sn at 2.05 Å. One Sn lies on a 6-fold site of Ga, with 1 C at 2.05 Å and 5 O at 2.05 to 2.21 Å. Those two atoms are 2.05 Å apart.", "energy_eV": {"HSE06": -1920.225}, "of_which_Kumagai_Oba_correction_eV": 0.068, "nearest_atoms": ["C 0.05 0.77 -0.68", "Sn -0.05 -0.77 0.68", "Ga 1.45 0.70 -1.95", "Ga -1.68 0.74 -1.52", "Ga -0.06 2.21 0.65", "O -0.33 -2.39 1.91", "O -0.50 0.73 2.04", "O 1.98 -0.85 1.16", "O -2.05 -1.07 0.10", "O 0.12 -2.47 -0.71"], "next_state_found": {"method": "HSE06", "higher_by_eV": {"HSE06": 0.1}, "net_spin_μB": 0, "structure": "One Sn lies on a 6-fold site of Ga, with 1 C at 2.04 Å and 5 O at 2.05 to 2.19 Å. One C lies on a 4-fold site of O, with 3 Ga at 1.88 to 1.97 Å and 1 Sn at 2.04 Å. Those two atoms are 2.04 Å apart."}}], "search": {"charges_tried": [-3, -2, -1, 0, 1, 2, 3, 4, 5, 6, 7, 8], "r2SCAN_relaxations_in_the_small_cell": 808, "r2SCAN_relaxations_in_the_main_cell": 71, "HSE06_relaxations": 30}, "host_crystal": {"lattice": "relaxed in r²SCAN", "primitive_cell_Å": ["0.0000 3.0389 0.0000", "-1.3883 0.0000 5.6397", "6.1273 -1.5195 0.0024"], "atoms_Å": ["Ga 0.7000 0.0000 1.6630", "Ga 4.0390 1.5195 3.9792", "Ga 3.9246 0.0000 1.0480", "Ga 0.8144 1.5195 4.5941", "O 1.1667 0.0000 3.4363", "O 3.5723 1.5195 2.2059", "O 2.0360 0.0000 0.3591", "O 2.7030 1.5195 5.2830", "O 5.0319 0.0000 4.2674", "O -0.2929 1.5195 1.3748"], "static_permittivity_in_r2SCAN_xx_yy_zz": [10.2, 10.4, 12.2], "supercells": {"small": {"atoms": 80, "nearest_image_Å": 9.5}, "main": {"atoms": 170, "nearest_image_Å": 12.6, "matrix": [[-2, -2, -1], [-4, 1, 0], [1, -1, -2]], "k_point": [0.23, -0.188, -0.083]}, "large": {"atoms": 340, "nearest_image_Å": 16.3}}}, "notes_on_the_results": {"notes_with_values_in_HSE06_unless_they_name_another_method": ["C_O–Sn_Ga(+5) has a charge correction of 3.8 eV, so its energy is less sure.", "C_O–Sn_Ga(+5) fits a point charge poorly, so its correction may be off by 0.2 eV, by a rough estimate.", "C_O–Sn_Ga(+7) has a state in which atoms of the host have joined or left their sites, which isn't counted, whether the host or a guest holds the further holes. It would lie under the less positive charges for a Fermi level below 0.70 eV.", "C_O(+5) has a charge correction of 3.4 eV, so its energy is less sure.", "C_O(+5) fits a point charge poorly, so its correction may be off by 0.2 eV, by a rough estimate.", "C_O(+6) has a state in which atoms of the host have joined or left their sites, which isn't counted, whether the host or a guest holds the further holes. It would lie under the less positive charges for a Fermi level below 1.61 eV.", "In HSE06 the host traps a hole by itself, 0.24 eV from the band's edge, so a further one that a defect holds no more than 0.05 eV deeper isn't counted."]}, "run_times": ["search of many r²SCAN relaxations, four at a time, in the small cell, 16 runs (80 atoms): 789 to 2,591 s each on 16 vCPUs (AMD EPYC).", "r²SCAN relaxation, in the main cell, 73 runs: 52 to 439 s each on 8 vCPUs (AMD EPYC, Intel Xeon).", "HSE06 band edges, in the primitive cell (10 atoms): 16 s on 32 vCPUs (AMD EPYC).", "r²SCAN band edges, in the primitive cell, 2 runs (10 atoms): 4 to 44 s each on 32 vCPUs (AMD EPYC).", "HSE06 relaxation, in the main cell, 31 runs: 7 to 39 s each on one H100.", "r²SCAN relaxation, in the large cell: 58 s on 32 vCPUs (AMD EPYC).", "r²SCAN relaxation, in the large cell, 3 runs: 6 to 8 s each on one H100.", "PBE0 relaxation, in the main cell, 5 runs: 6 to 7 s each on one H100.", "PBE0 band edges, in the primitive cell (10 atoms): 13 s on 32 vCPUs (AMD EPYC)."]}